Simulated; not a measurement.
{"fragment": "HCO", "formula": "CHO", "covered_by": "(Cp)*, 3 in the cell, or 1.6 a nm²", "abbreviations": {"Cp": "cyclopentadienyl, C5H5"}, "face": "Ir(211)", "about": "Part of a network of reactions for the thermal atomic layer deposition of Ir on itself. The slab was cut from the crystal at rev-vdW-DF2's lattice (a = 3.859 Å), and is 8.5 Å thick, with its lowest 50% of atoms held. It has (111) terraces three atoms wide, between (100) steps. In rev-vdW-DF2's tests of this slab with Cl, CO and an adatom, a finer k-mesh than the energies' moved an energy of adsorption by up to 0.008 eV (0.4%), a wider cell (where the site was the same) by 0.009 eV (0.5%), and more held layers by 0.02 eV (1.2%), where the percentages are of those energies' mean size.", "method": "Plane-wave PAW DFT in our DFT code. rev-vdW-DF2 made the structures and vibrations, from starts that learned potentials proposed, and r²SCAN+rVV10, optB88-vdW and RPBE are single points on those structures. optB88-vdW is close kin to rev-vdW-DF2, so their agreement shows little. RPBE has no dispersion, so it binds large fragments too weakly, to the slab and to each other. A star marks what is adsorbed. Energies are electronic, with no zero-point energy unless they say so. PET-MAD ran with D3 dispersion. The slab is Ir120, with its lowest 60 atoms held, in a cell of 1.82 nm² by 25 Å, with a dipole correction. Its k-mesh is 2×2 shifted for structures and 2×2 shifted for energies, which are extrapolated from a Gaussian smearing of 0.2 eV. Each energy had a search for lower electronic states. rev-vdW-DF2's also tested for a magnet, and the other methods have spin only where it found one. In a bond or a structure the slab's atoms are marked (s) and the layer's (l), and z is from the slab's highest atom under the layer alone. Atoms count as bonded within 1.22 times the sum of their covalent radii plus 0.1 Å, and hollows of different stacking aren't told apart. Wavenumbers are with the slab held still, so by the reduced mass the stretch of a bond to one of its atoms is too low, by up to about half where that atom is much the lighter. The layer is held still too, so the stretch of a heavy atom's bond to one of its light atoms can be several times too low. The layer's copies are spectators, and whatever the equation names is added to them. Every structure has that same count, which stay whole on the slab but are arranged anew, and its energy is taken against the layer alone, as its own search arranged it, which needn't be the lowest way. What is added can squeeze the spectators into the rest of a small cell, which can cost more than on a wide face at this coverage. Only a metal atom that is added, bare or in a complex, may bond to spectators, and not if one of its ligands is their like. Any other bond to one counts as another species, and so as another step. Whether such a layer would form, or last at a process's temperature, isn't tested here.", "the_layer_alone_in_rev-vdW-DF2": {"copies_by_their_bonds": {"C to 1 Ir (×5)": 3}}, "known_errors": ["Against 9 binding energies of H, O and small molecules on Ru, Rh and Ir, derived from measurements, the mean absolute error was 0.33 eV (29% of the mean size) in rev-vdW-DF2, 0.49 (43%) in r²SCAN+rVV10, 0.33 (29%) in optB88-vdW and 0.29 (25%) in RPBE. In rev-vdW-DF2, all of them were too strong. RPBE's error is mostly that of NH₃ and two alkanes, which it binds too weakly or not at all. In rev-vdW-DF2, 7 differences between them of over 0.2 eV (0.61 on average) were 25% off, and 100% had the right sign. So rev-vdW-DF2 missed our pass mark (0.2 eV and 25%, with differences under 50% off and 85% right in sign). Trends between faces are barely tested. No measured case had a halogen, a precursor or a large ligand, or was on Mo or a compound.", "That check is of clean faces. Among spectators only two values were checked, water's binding among O on Ru and CO's barrier to burning among O on Rh (with 0.44 of a layer, against the measured 0.5), and the mean absolute error was 0.18 eV (20% of the mean size) in rev-vdW-DF2, 0.33 (37%) in r²SCAN+rVV10, 0.18 (21%) in optB88-vdW and 0.27 (30%) in RPBE. These are too few for a pass.", "A lower arrangement may exist. A fragment that is no step's reactant has seldom had such a start.", "Of 161 random states and tops on covered faces, a search twice as long from another seed found one lower by over 0.1 eV for 29 (18%), by 1.12 eV at most, and only a higher one for 25. It found one for 1 of the 2 that had none.", "In 14 random cases with no spin in the narrower cells, VASP's r²SCAN+rVV10 gave the saddles' heights over their two ends within 0.008 eV of this program's on average (1.0% of their mean size), and 0.04 eV at worst."], "search": "The learned potential PET-MAD relaxed 66 starts, and then 32 changes to the lowest. Some were set aside, as it broke up (8 starts); it bonded to a spectator (5 starts); a spectator broke up (1 start). Another learned potential relaxed the lowest again. DFT relaxed 4 of the proposed structures.", "reaction": "CH4(g) + H2O(g) → HCO* + 2.5 H2(g)", "its_energy_eV": {"covered": {"rev-vdW-DF2": 0.69, "r²SCAN+rVV10": 0.75, "optB88-vdW": 0.64, "RPBE": 1.23, "range": "0.59 eV, 71% of their mean size (0.11 eV without RPBE)", "signs": "agree"}, "clean": {"rev-vdW-DF2": 0.65, "r²SCAN+rVV10": 0.71, "optB88-vdW": 0.6, "RPBE": 1.18}}, "rise_from_the_clean_face_eV": {"rev-vdW-DF2": 0.04, "r²SCAN+rVV10": 0.05, "optB88-vdW": 0.03, "RPBE": 0.05, "range": "0.02 eV, of values near zero (0.02 eV without RPBE)", "signs": "too near zero to tell"}, "in_rev-vdW-DF2": {"bonded": "C to 1 Ir; O to 1 Ir", "bonded_on_the_clean_face": "C to 1 Ir; O to 1 Ir", "bonds_to_the_slab_Å": {"C1–Ir(s)": [1.94], "O3–Ir(s)": [2.12]}, "own_bonds_Å": {"C1–H2": 1.11, "C1–O3": 1.28}, "bader_charge_e": -0.38, "bader_charges_e": {"C1": 0.6, "H2": 0.06, "O3": -1.04}, "work_function_eV": {"the_layer_alone": 4.24, "with_it": 4.21}, "wavenumbers_cm-1": "75 227 256 398 618 760 1221 1305 2875", "to_the_nearest_spectators_Å": ["O3–H(l) 3.18", "O3–H(l) 4.36", "O3–H(l) 5.62"], "structure_Å": "C1 0.00 0.00 1.72; H2 0.29 -0.55 2.64; O3 -0.27 1.24 1.89; Ir(s) -0.07 -0.78 -0.05; Ir(s) -0.60 1.87 -0.10; H(l) -2.49 3.51 2.10; H(l) -4.58 0.62 1.55; H(l) 4.05 4.82 2.11"}, "notes": ["Some of the clean face's values are from a cell of another width."], "run_times": ["a search for a fragment's layers with the learned potential PET-MAD (220 atoms): 7,544 s on 16 vCPUs (AMD EPYC).", "anneals by molecular dynamics, and relaxations with a learned potential, and not DFT (150 atoms): 92 s on one shared H100.", "relaxations with a learned potential, and not DFT, 2 runs (150 to 153 atoms): 2 s each on one shared H100.", "rev-vdW-DF2 relaxation of a slab in our DFT code, 8 runs (150 to 153 atoms): 369 to 1,380 s each on 16 vCPUs (AMD EPYC, Intel Xeon).", "rev-vdW-DF2 single point on a slab in our DFT code, with a search for lower electronic states, 4 runs (150 to 153 atoms): 77 to 819 s each on 16 vCPUs (AMD EPYC, Intel Xeon).", "a search for a fragment's poses with the learned potential PET-MAD (123 atoms): 268 s on 16 vCPUs (AMD EPYC).", "a search for a fragment's poses among spectators with the learned potential PET-MAD (153 atoms): 609 s on 16 vCPUs (Intel Xeon).", "r²SCAN+rVV10 single point on a slab in our DFT code, with a search for lower electronic states, 2 runs (150 to 153 atoms): 275 to 326 s each on 16 vCPUs (AMD EPYC, Intel Xeon).", "optB88-vdW single point on a slab in our DFT code, with a search for lower electronic states, 2 runs (150 to 153 atoms): 316 to 361 s each on 16 vCPUs (Intel Xeon).", "RPBE single point on a slab in our DFT code, with a search for lower electronic states, 2 runs (150 to 153 atoms): 65 to 76 s each on 16 vCPUs (AMD EPYC, Intel Xeon).", "rev-vdW-DF2 force constants of an adsorbate by finite differences in our DFT code (153 atoms): 854 s on 16 vCPUs (AMD EPYC)."]}